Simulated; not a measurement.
{"formula": "Nb4VO12", "space_group": "P1", "property": "relaxed structure and formation energy", "method": {"name": "r²SCAN+U (U = 1 eV on V)", "program": "dft", "known_error": "On oxides and halides with a U in our tests, it missed measured formation enthalpies by 0.03 eV per atom and volumes by 1% on average. Its competing phases and elements may have used any of our builds. Put on one zero, their energies agreed within 0.13 meV per atom in nine of ten, but about one magnetic run in fifty ended in another state."}, "notes": ["A learned potential took the relaxation's first steps, and DFT finished it. No distortion of lower symmetry was looked for, except any that an order of spins or orbitals brings, so the crystal may be unstable against one.", "The hull is built from a list of measured and predicted phases of these elements, in the same method. Most of those were relaxed by a learned potential and then loosely by DFT, which in a few left the potential's cell as it was.", "The energies of the metals with a U, and of O₂, F₂ and Cl₂, each have a shift that is fitted to measured formation enthalpies.", "A label such as Nb1 counts that element's sites, in the structure's order.", "The formation energy is relative to bcc Nb, V's fitted energy and O₂'s fitted energy.", "Our list of phases has no other structure of this formula, so none was compared.", "The relaxed crystal is itself among the listed phases, one from the Materials Project.", "In our tests on six oxides and oxyhalides of Ti or V with one d electron, the gap in r²SCAN with a U was 0.1 to 0.7 eV too narrow in three, but about 0.8 too wide in the three whose measured gaps are only 0.1 to 0.2 eV.", "r²SCAN+U can choose the wrong magnetic order, or give one to a crystal that really has none.", "A U can give moments to a compound with one d electron that really has none, as it does the metal SrVO₃, and VO₂, whose ions really pair."], "caution": "Some of these results are doubtful; see the notes after them.", "structure": {"cell": {"a": 5.077, "b": 5.553, "c": 7.65, "alpha": 84.78, "beta": 89.57, "gamma": 89.77}, "sites": [["Nb", "1a", 0, 0, 0], ["Nb", "1a", 0.0281, 0.0197, 0.4678], ["Nb", "1a", 0.4912, 0.4861, -0.0023], ["Nb", "1a", 0.527, 0.4879, 0.4773], ["V", "1a", 0.5348, 0.8896, 0.6993], ["O", "1a", 0.1333, 0.0171, 0.2374], ["O", "1a", 0.199, 0.332, 0.9365], ["O", "1a", 0.2557, 0.7513, 0.5562], ["O", "1a", 0.3251, 0.8538, 0.9037], ["O", "1a", 0.3516, 0.195, 0.5736], ["O", "1a", 0.4026, 0.5247, 0.2507], ["O", "1a", 0.6138, 0.5598, 0.7466], ["O", "1a", 0.7076, 0.2201, 0.0409], ["O", "1a", 0.7238, 0.8267, 0.4611], ["O", "1a", 0.8135, 0.7272, 0.0452], ["O", "1a", 0.8427, 0.0223, 0.7367], ["O", "1a", 0.8497, 0.338, 0.4424]], "relaxed_in": "r²SCAN+U (U = 1 eV on V)", "before_relaxation": {"source": "a calculated one from the Materials Project", "space_group": "P1", "cell": {"a": 5.183, "b": 5.66, "c": 7.776, "alpha": 84.92, "beta": 89.6, "gamma": 89.67}, "sites": [["Nb", "1a", 0, 0, 0], ["Nb", "1a", 0.0245, 0.0198, 0.4722], ["Nb", "1a", 0.4943, 0.4877, 0.0011], ["Nb", "1a", 0.5256, 0.4877, 0.4818], ["V", "1a", 0.5315, 0.8924, 0.701], ["O", "1a", 0.1216, 0.0176, 0.2416], ["O", "1a", 0.2044, 0.3306, 0.9444], ["O", "1a", 0.2551, 0.7559, 0.5594], ["O", "1a", 0.3244, 0.8564, 0.9074], ["O", "1a", 0.3491, 0.1979, 0.5758], ["O", "1a", 0.4077, 0.5271, 0.2543], ["O", "1a", 0.6098, 0.5638, 0.7499], ["O", "1a", 0.7127, 0.226, 0.0404], ["O", "1a", 0.7217, 0.8278, 0.467], ["O", "1a", 0.8134, 0.7302, 0.0478], ["O", "1a", 0.842, 0.0234, 0.7419], ["O", "1a", 0.8451, 0.3375, 0.4491]]}}, "values": {"formation_energy_eV_per_atom": -2.853, "energy_above_hull_meV_per_atom": 49, "band_gap_eV": 1.58, "density_g_per_cm3": 4.75, "volume_Å3_per_atom": 12.63, "magnetic_order": "ferromagnetic", "kind_of_order_is_decided_in_this_method": false, "net_moment_μB_per_formula_unit": 1.0, "dimensions_of_bonding": 3, "is_polar": true, "nearest_neighbours_Å": {"V–O": 1.77, "Nb–O": 1.8}, "neighbours": {"Nb1, Nb2, Nb3 and Nb4": "6 O at 1.80 to 2.26 Å [NbO₆ octahedron, uneven bonds, angles 71 to 102°]", "V": "6 O at 1.77 to 2.11 Å [VO₆ octahedron, uneven bonds, angles 75 to 112°]", "O1, O6, O8 and O12": "2 Nb at 1.84 to 2.01 Å (142 to 157° apart)", "O2 and O10": "2 Nb (1 at 1.80 and 1 at 2.12 to 2.17 Å) (139 to 153° apart)", "O3, O5 and O7": "2 Nb at 1.94 to 2.18 Å and 1 V at 1.88 to 2.09 Å", "O4": "1 V at 1.88 Å and 2 Nb at 2.00 and 2.26 Å", "O9": "2 Nb at 1.89 and 2.13 Å and 1 V at 2.11 Å", "O11": "1 V at 1.77 Å and 2 Nb at 2.17 and 2.26 Å"}, "shortest_distances_of_other_pairs_Å": {"Nb–V": 2.92, "Nb–Nb": 3.59}, "lowest_mixture_of_other_formulas": [{"formula": "Nb2O5", "space_group": "C2/c", "share_of_atoms": 0.618, "formation_energy_eV_per_atom": -2.995, "structure_is_from": "the Materials Project"}, {"formula": "NbVO5", "space_group": "Pnma", "share_of_atoms": 0.206, "formation_energy_eV_per_atom": -2.678, "structure_is_from": "the Materials Project"}, {"formula": "NbVO4", "space_group": "C2/m", "share_of_atoms": 0.176, "formation_energy_eV_per_atom": -2.834, "structure_is_from": "OQMD"}], "energy_above_that_mixture_meV_per_atom": 49}, "notes_on_the_results": {"notes": ["The lowest orders that were compared lie within 1 meV per magnetic atom of each other, so in this method the crystal would order only below about 10 K, if at all, unless other pairs of spins couple more strongly.", "Through its 6 O, each Nb shares a face with 0 to 1 V, edges with 0 to 2 V, and corners with 6 Nb (Nb–O–Nb 125 to 157°) and 0 to 2 V. Through its 6 O, V shares a face with 1 Nb, edges with 3 Nb, and corners with 3 Nb.", "The magnetic order is undecided, since the lowest states are too close to rank with confidence.", "The gap depends on the order: in r²SCAN+U and on the same k-points, another state, with opposed spins and no net moment, has a gap that is 0.07 eV wider.", "Occupations of the d shells' natural orbitals, out of 1 for each spin, with U = 1 eV on V: V, majority 0.98, 0.36, 0.30, 0.24, 0.23 and minority 0.31, 0.28, 0.19 × 2, 0.10.", "The electrons with a U may settle in several states, and this is the lowest that a search found in this cell.", "Whether the band gap is direct is left open, since the calculated cell is nearly 2 copies of a smaller one, whose bands it folds together."]}, "run_times": {"relaxation_and_ground_state": ["The learned potential PET-OMat, first guess at the structure, which DFT may not use (17 atoms): 10 s on 4 vCPUs (AMD EPYC).", "r²SCAN+U single point, 7 runs: from 13 s (17 atoms, 24 k-points, spin-polarised, light settings) to 2.1 min (17 atoms, 196 k-points, spin-polarised) on 4 vCPUs, summing to 5.4 min.", "r²SCAN+U single point, 12 runs (spin-polarised): from 9 s (17 atoms, 48 k-points, light settings) to 77 s (17 atoms, 192 k-points) on 16 vCPUs, summing to 4.5 min.", "r²SCAN+U search for the lowest filling of the orbitals, 2 runs (17 atoms, 12 k-points, spin-polarised, light settings): 9 to 40 s each on 4 vCPUs.", "r²SCAN+U relaxation (17 atoms, 48 k-points, spin-polarised, 8 steps): 53 s on 16 vCPUs (Intel Xeon).", "r²SCAN+U single point with band energies (17 atoms, 196 k-points, bands at 134 k-points, spin-polarised): 2.0 min on 4 vCPUs (AMD EPYC 9R45).", "r²SCAN+U single point with band energies (17 atoms, 196 k-points, bands at 22 k-points, spin-polarised): 4 s on one H100 GPU.", "Together these used 2.0 vCPU-hours and 4 s of an H100."]}}